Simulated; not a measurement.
{"formula": "Nb2O5", "space_group": "C2/m", "property": "elastic stiffness", "method": {"name": "r²SCAN, from the stresses under small strains with the atoms relaxed, at 0 K", "program": "dft", "known_error": "In our tests of r²SCAN on semiconductors and insulators without moments, the bulk modulus was typically 6% from the measured one (167 crystals), and the shear modulus 4%, mostly too high (57)."}, "notes": ["The remaining notes are on the crystal's structure and ground state.", "The gap in r²SCAN is typically 20 to 30% too narrow, by our tests."], "caution": "Some of these results are doubtful; see the notes after them.", "structure": {"cell": {"a": 28.752, "b": 3.8, "c": 17.712, "beta": 125.08}, "sites": [["Nb", "4i", 0.0203, 0, 0.3707], ["Nb", "4i", 0.0613, 0, 0.1015], ["Nb", "4i", 0.0751, 0, 0.9024], ["Nb", "4i", 0.1122, 0, 0.6332], ["Nb", "4i", 0.1548, 0, 0.3714], ["Nb", "4i", 0.2079, 0, 0.9021], ["Nb", "4i", 0.2476, 0, 0.6325], ["Nb", "4i", 0.3417, 0, 0.8994], ["O", "4i", 0.015, 0, 0.9403], ["O", "4i", 0.0246, 0, 0.7828], ["O", "4i", 0.0522, 0, 0.6481], ["O", "4i", 0.0652, 0, 0.5004], ["O", "4i", 0.0919, 0, 0.3687], ["O", "4i", 0.102, 0, 0.2238], ["O", "4i", 0.1298, 0, 0.0742], ["O", "4i", 0.1447, 0, 0.9132], ["O", "4i", 0.1689, 0, 0.7802], ["O", "4i", 0.1875, 0, 0.6371], ["O", "4i", 0.2082, 0, 0.5012], ["O", "4i", 0.23, 0, 0.3581], ["O", "4i", 0.2734, 0, 0.0615], ["O", "4i", 0.2855, 0, 0.9148], ["O", "4i", 0.3041, 0, 0.7764], ["O", "4i", 0.3311, 0, 0.6404], ["O", "4i", 0.3764, 0, 0.3557], ["O", "4i", 0.4114, 0, 0.0551], ["O", "4i", 0.4255, 0, 0.9113], ["O", "4i", 0.4808, 0, 0.6472]], "relaxed_in": "r²SCAN", "starting_structure": "a calculated one from the Materials Project"}, "values": {"bulk_modulus_GPa": null, "shear_modulus_GPa": null, "young_modulus_GPa": null, "poisson_ratio": null, "elastically_stable": null, "elastic_constants_GPa": null, "density_g_per_cm3": 4.46}, "measured": ["Measured on Nb2O5 (phase not stated): density 4.55 g/cm³.", "Measured on Nb2O5 (phase not stated): density 4.47 g/cm³ (given as specific gravity).", "Measured on Nb2O5 (phase not stated): density 4.6 g/cm³ (given as specific gravity)."], "ground_state": {"method": "r²SCAN", "program": "dft", "energy_above_hull_meV_per_atom": 0, "magnetic_order": "none"}, "notes_on_the_results": {"notes": ["Two cells with opposite strains lie on average 0.22 meV per atom lower than they would if their stress were linear in the strain, so the stresses give no reliable elastic constants. That happens where the structure is a shallow saddle at 0 K, so that a small strain of either sign tips its atoms off their places.", "A linear fit to the stresses all the same gives, in GPa, C₁₁ = 318, C₁₂ = 109, C₁₃ = 49.1, C₂₂ = 283, C₂₃ = 89.1, C₃₃ = 318, C₄₄ = 44.3, C₅₅ = 44.3, C₆₆ = 44.4, C₁₅ = 0.8, C₂₅ = 1.0, C₃₅ = 8.0, C₄₆ = 0.1 (atoms relaxed under strains of about 1%, x along a and y in the plane of a and b). Hill's mean of those gives a bulk modulus of 157 GPa and a shear modulus of 64.5 GPa. These numbers may be far off, and don't count as results."]}, "run_times": {"this_property": ["r²SCAN relaxation in a fixed cell for the elastic constants, 9 runs (56 atoms, 40 k-points): from 35 s (4 steps) to 2.0 min (8 steps) on 16 vCPUs (AMD EPYC), summing to 13 min."]}}